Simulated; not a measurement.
{"formula": "Fr2Rh3Se4", "space_group": "Fmmm", "property": "electric field gradients and quadrupole couplings", "method": {"name": "r²SCAN+rVV10", "program": "dft", "known_error": "In our tests on 74 crystals, none a known magnet or with a U, 83 quadrupole couplings lay typically 10% from the measured ones, but small ones can be far off, and in four salts with nearly degenerate d orbitals Fe's Mössbauer splittings were mostly 1.6 to 3 times too large."}, "notes": ["The gradients are for atoms at rest. Vzz is the tensor's principal value of largest size. A site's number counts its element's sites in the structure's order.", "We haven't compared a gradient at Fr with measurement, so the known error doesn't cover it.", "The gradients are those of the magnetic state, whose order, uneven filling of the orbitals or slight distortion can give a site a gradient or an asymmetry that the structure's symmetry forbids. Where it makes a site's atoms differ, the largest is given.", "The values leave out spin–orbit coupling.", "The remaining notes are on the crystal's structure and ground state.", "Nearly all the compounds of Fr from which the hull is built are copies of like elements' compounds, so a missing competing phase is likelier than usual.", "Without a U, the gap in r²SCAN+rVV10 of a compound with moments on an open d shell can be several times too narrow.", "The magnetic orders were compared without spin–orbit coupling, which is strong on Rh, and can change which is lowest.", "r²SCAN+rVV10 can choose the wrong magnetic order, or give one to a crystal that really has none."], "caution": "Some of these results are doubtful; see the notes after them.", "values": {"sites": {"Fr": {"Vzz_1e21_V_per_m2": -10.9, "asymmetry": 0.35, "Vzz_axis": "along b (towards a neighbouring Se)"}, "Rh1": {"Vzz_1e21_V_per_m2": 5.34, "asymmetry": 0.99}, "Rh2": {"Vzz_1e21_V_per_m2": 5.73, "asymmetry": 0.83}, "Se": {"Vzz_1e21_V_per_m2": -8.18, "asymmetry": 0.05}}}, "structure": {"cell": {"a": 6.267, "b": 10.763, "c": 15.084}, "sites": [["Fr", "8i", 0, 0, 0.3412], ["Rh", "4a", 0, 0, 0], ["Rh", "8e", 0.25, 0.25, 0], ["Se", "16m", 0, 0.1672, 0.1099]], "relaxed_in": "r²SCAN+rVV10", "starting_structure": "a guess, made by putting other elements into another crystal's structure, with its cell estimated from like compounds, by learned potentials and a fit to DFT's volumes"}, "ground_state": {"method": "r²SCAN+rVV10", "program": "dft", "energy_above_hull_meV_per_atom": 0, "magnetic_order": "antiferromagnetic", "kind_of_order_is_decided_in_this_method": false}, "notes_on_the_results": {"notes": ["Where the asymmetry is near 1, Vzz's sign and axis say little.", "The remaining notes are on the crystal's structure and ground state.", "The magnetic order is undecided, since the lowest states are too close to rank with confidence."]}, "run_times": {"this_property": ["r²SCAN+rVV10 single point with electric field gradients (18 atoms, 96 k-points, spin-polarised): 2.2 min on 16 vCPUs (Intel Xeon)."]}}